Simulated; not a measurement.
{"formula": "Sr3WO6", "space_group": "P2_1/c", "property": "Seebeck coefficient against doping and temperature", "of": {"carriers": "electrons"}, "method": {"name": "Boltzmann equation at a constant relaxation time, on HSE06's bands with spin–orbit coupling, as our own script fitted them to its levels and r²SCAN's", "program": "The DFT code and BoltzTraP2 26.3.1", "known_error": "In our only tests with gaps over 1 eV in r²SCAN, on three oxides and TiCoSb, whose gaps reach 2.2 eV, it fell short of all 14 measured coefficients, typically by a third. Our checks add no k-points between the lines that a note describes, so a value can occasionally be off by several times what they show, above all where many bands cross near an edge, as in a supercell."}, "notes": ["Each mass is that of one parabolic band with as many electrons and the same conductivity or Seebeck coefficient.", "The values without an axis are for grains of all orientations side by side. In so low a symmetry the axes are the conductivity's principal ones, which are found anew at each doping and temperature.", "While one sign of carrier conducts, the coefficient depends on how the relaxation time changes with energy, and not on its length. The second set of values has scattering in proportion to the density of states, which in doped crystals missed measurements by more, nearly always falling short, and sometimes had the wrong sign.", "Doping only moves the Fermi level in the static crystal's bands, which is crude at 10²¹ per cm³. Phonon drag and polarons are left out, and whether the crystal can be so doped or so heated isn't calculated.", "The remaining notes are on the crystal's structure and ground state.", "In a wide-gap oxide of Ti, V, Nb, Ta, Mo or W, the gap in r²SCAN is typically 0 to 15% below the measured edge of absorption, by our tests."], "caution": "Some of these results are doubtful; see the notes after them.", "values": {"net_doping_per_cm3": [1e+18, 1e+19, 1e+20, 1e+21], "seebeck_coefficient_microvolt_per_K": {"300 K": [-516, -322, -157, -72], "600 K": [-653, -456, -270, -125], "900 K": [-727, -529, -334, -159]}, "seebeck_coefficient_with_scattering_by_density_of_states_microvolt_per_K": {"300 K": [-443, -248, -77, -2], "600 K": [-547, -350, -162, -31], "900 K": [-620, -422, -229, -66]}, "seebeck_coefficient_by_axis_microvolt_per_K": {"best conducting": {"300 K": [-512, -318, -150, -65], "600 K": [-643, -446, -259, -119], "900 K": [-719, -521, -327, -156]}, "second": {"300 K": [-513, -318, -152, -83], "600 K": [-646, -449, -263, -135], "900 K": [-728, -530, -338, -166]}, "third": {"300 K": [-529, -335, -177, -69], "600 K": [-679, -482, -292, -121], "900 K": [-736, -537, -340, -154]}}, "conductivity_over_relaxation_time_1e18_per_ohm_m_s": {"300 K": [0.026, 0.26, 2.4, 17], "600 K": [0.02, 0.2, 1.9, 15], "900 K": [0.015, 0.15, 1.5, 12]}, "conductivity_over_relaxation_time_by_axis_1e18_per_ohm_m_s": {"best conducting": {"300 K": [0.033, 0.33, 3.1, 19], "600 K": [0.025, 0.25, 2.3, 17], "900 K": [0.018, 0.18, 1.7, 14]}, "second": {"300 K": [0.027, 0.27, 2.5, 17], "600 K": [0.02, 0.2, 1.9, 15], "900 K": [0.015, 0.15, 1.5, 13]}, "third": {"300 K": [0.017, 0.17, 1.7, 15], "600 K": [0.016, 0.16, 1.6, 13], "900 K": [0.013, 0.13, 1.3, 11]}}, "fermi_level_above_the_conduction_band_bottom_eV": {"300 K": [-0.09, -0.02, 0.06, 0.2], "600 K": [-0.25, -0.13, 0.0, 0.17], "900 K": [-0.45, -0.27, -0.09, 0.12]}, "conductivity_mass_in_electron_masses": {"300 K": [1.1, 1.1, 1.2, 1.6], "600 K": [1.4, 1.4, 1.4, 1.9], "900 K": [1.8, 1.8, 1.9, 2.3]}, "seebeck_mass_in_electron_masses": {"300 K": [1.2, 1.2, 1.4, 2.5], "600 K": [1.7, 1.7, 1.8, 2.4], "900 K": [2.0, 2.0, 2.1, 2.2]}, "highest_power_factor_over_relaxation_time_1e10_W_per_m_K2_s": {"300 K": 9.0, "600 K": 24, "900 K": 31}, "doping_at_that_power_factor_per_cm3": {"300 K": 1e+21, "600 K": 9e+20, "900 K": 9e+20}, "seebeck_coefficient_at_that_power_factor_microvolt_per_K": {"300 K": -72, "600 K": -133, "900 K": -167}, "with_a_coefficient_of_at_least_100_microvolt_per_K": {"highest_power_factor_over_relaxation_time_1e10_W_per_m_K2_s": {"300 K": 7.8}, "doping_at_that_power_factor_per_cm3": {"300 K": 4e+20}, "seebeck_coefficient_at_that_power_factor_microvolt_per_K": {"300 K": -100}}, "gap_of_these_bands_eV": 4.5}, "structure": {"cell": {"a": 5.821, "b": 6.07, "c": 10.18, "beta": 124.89}, "sites": [["Sr", "2a", 0, 0, 0], ["Sr", "4e", 0.2314, 0.0519, 0.7454], ["W", "2d", 0.5, 0, 0.5], ["O", "4e", 0.1858, 0.1731, 0.4552], ["O", "4e", 0.2697, 0.7371, 0.4355], ["O", "4e", 0.385, 0.0467, 0.2828]], "relaxed_in": "r²SCAN", "starting_structure": "a calculated one from the Materials Project"}, "ground_state": {"method": "r²SCAN", "program": "dft", "energy_above_hull_meV_per_atom": 6, "magnetic_order": "none"}, "notes_on_the_results": {"notes": ["The bands are r²SCAN's, corrected by a fit to HSE06's own levels at 38 k-points. Near the edges the fit misses a point that is left out of it by about 2 meV, on average.", "The bands have a gap of 4.50 eV, against a gap of 3.46 eV in r²SCAN with spin–orbit coupling.", "Within 0.3 eV of their bottom, the conduction bands have minima at Γ (one valley), at the zone-boundary point k = (0.5, 0.5, −0.5) (one valley, 0.08 eV higher), at the zone-boundary point k = (0.5, 0.5, −0.5) (one valley, 0.17 eV higher) and at Γ (one valley, 0.25 eV higher). Here k is in the reciprocal axes of the conventional cell. Valleys with a barrier of under 15 meV between them count as one. Where two bands cross, the interpolation can make the crossing look like a valley.", "The sums count the calculated bands' states within 1.2 eV of the band edges, with BoltzTraP2's limit on the Fermi function's argument (fd._FD_XMAX) set to 60. For the second set, our script finds the mean squared velocity at each energy in bins of 0.005 meV, on up to eight randomly shifted k-meshes.", "BoltzTraP2 interpolated the bands from 1,163 k-points that symmetry leaves distinct, and misses further points near the edges by about 1 meV. The crystal's lattice planes lie up to 8.4 Å apart, so each k-point near a band edge was put on a line of 16 across the zone, at right angles to those planes. As a check, the sums were repeated with lines of half as many, and with a Fourier series that is smoother from one line to the next, each time with other random shifts. That changes the given tables of Seebeck coefficients and conductivities by 1% or less, with a coefficient's size taken as at least 86 μV/K and at most 500.", "The highest power factor is sought among the dopings of 10¹⁷ to 10²¹ per cm³ that give the coefficient the carriers' own sign, and leave the Fermi level within 0.5 eV of the gap. At 300 K it is still rising at one of those limits. At 300 K its coefficient is under 100 μV/K in size, so the carriers' own conduction of heat would leave a poor thermoelectric.", "The remaining notes are on the crystal's structure and ground state.", "The crystal lies 6 meV per atom above another structure of this formula, one from the Materials Project in space group P1."]}, "run_times": {"this_property": ["r²SCAN+SOC single point with band energies, 5 runs (20 atoms, 36 k-points): from 10 s (bands at 8 k-points) to 52 s (bands at 80 k-points) on 16 vCPUs (AMD EPYC), summing to 2.6 min.", "Gaussian-process model of a hybrid's correction to the bands, 3 runs: 1 to 2 s each on 4 vCPUs (AMD EPYC), summing to 5 s.", "HSE06+SOC single point with band energies, 3 runs (20 atoms, 18 k-points, light settings): from 67 s (bands at 12 k-points) to 74 s (bands at 9 k-points) on 32 vCPUs (AMD EPYC), summing to 3.5 min.", "r²SCAN+SOC single point with band energies, 11 runs (20 atoms, 36 k-points): from 37 s to 4.5 min (both of those: bands at 90 k-points) on 16 vCPUs (Intel Xeon), summing to 23 min.", "BoltzTraP2, band interpolation and Boltzmann transport, 3 runs (20 atoms, 23 bands): from 28 s (591 irreducible k-points) to 32 s (1,163 irreducible k-points) on 4 vCPUs (Intel Xeon), summing to 92 s.", "BoltzTraP2, band interpolation and search for valleys (20 atoms, 23 bands, 180 irreducible k-points): 2 s on 4 vCPUs (Intel Xeon).", "Together these used 8.9 vCPU-hours."]}}